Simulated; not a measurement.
{"formula": "La5Ge6", "space_group": "Cmmm", "property": "Bader charges", "method": {"name": "r²SCAN, with Bader's analysis of the density", "program": "our DFT code", "known_error": "In our tests on over 100 crystals, our DFT code's and VASP's mean charges of an element differed by 0.01 e in the median, and by about 0.3 e at most, in perchlorates, where our DFT code's match a calculation with all the electrons."}, "notes": ["Sites are numbered by element in the order of the structure's list, and are given only where an element's atoms differ by 0.05 e or more.", "A Bader charge is not an oxidation state: in a salt it's usually smaller, and in an alloy it also counts how the atoms share the space.", "Our own script averages the atoms' charges, and gives any maximum of the density on a bond between two like atoms of a non-metal or metalloid to those atoms.", "Electrons between the atoms, as in an electride, count as an atom's unless the density has a maximum there."], "caution": "The crystal's structure or ground state is in some doubt; see the notes after the results.", "structure": {"cell": {"a": 4.139, "b": 30.222, "c": 4.603}, "sites": [["La", "2a", 0, 0, 0], ["La", "4i", 0, 0.3874, 0], ["La", "4j", 0, 0.1974, 0.5], ["Ge", "4i", 0, 0.2784, 0], ["Ge", "4j", 0, 0.0938, 0.5], ["Ge", "4j", 0, 0.4587, 0.5]], "relaxed_in": "r²SCAN", "starting_structure": "a calculated one from the Alexandria database"}, "values": {"mean_charges_e": {"La": 1.3, "Ge": -1.08}, "charges_of_unlike_sites_e": {"La1": 1.42, "La2": 1.27, "La3": 1.27, "Ge1": -1.23, "Ge2": -1.14, "Ge3": -0.87}, "mean_basin_volumes_Å3": {"La": 25.2, "Ge": 27.0}}, "ground_state": {"method": "r²SCAN", "program": "our DFT code", "energy_above_hull_meV_per_atom": 33, "magnetic_order": "ferromagnetic", "kind_of_order_is_decided_in_this_method": false}, "notes_on_the_results": {"notes": ["The remaining notes are on the crystal's structure and ground state.", "The magnetic order is undecided, since the lowest states are too close to rank with confidence. DFT often gives a metal weak moments that the real one lacks, so this one's may not be real."]}, "run_times": {"this_property": ["Our DFT code, r²SCAN single point with Bader charges, 2 runs (11 atoms, 432 k-points, spin-polarised): 63 to 73 s each on 16 vCPUs (AMD EPYC)."]}}